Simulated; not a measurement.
{"material": "amorphous Hf₀.₉Tb₀.₁O₁.₉₅ on monolayer WSe₂", "family": "amorphous insulators on monolayer channels", "design": {"channel": "WSe2", "host": "Hf", "guest": "Tb", "share": 0.1, "nitrogen": 0}, "what": "one periodic stack of amorphous Hf₀.₉Tb₀.₁O₁.₉₅ and monolayer WSe₂, with two interfaces", "formula": "Hf36Tb4W12H8O82Se24", "method": "A stack is periodic, with one perfect trigonal prismatic sheet of 12 formula units between the two faces of a film of the insulator. The film was melted and quenched alone by the learned potential PET-MAD, with every mass set to 25 u, and four hydrogens on each face, which extra anions balance (two H₂O in an oxide). Restraints kept it within 21 Å, the anions apart, and each hydrogen on an anion near its face. That potential, with D3's dispersion, laid the sheet on the film and set the stack's height. Then r²SCAN+rVV10 relaxed its atoms for up to about eight steps at Γ, and r²SCAN at one other k-point lined up the sheet and the film's middle by the potentials at their atoms. The insulator's edges are medians over 6 cells of the glass alone, which PET-MAD quenched and r²SCAN relaxed. They are from PBE0 with 1/ε∞ of exact exchange, in one snapshot of PET-MAD's zero-point and 300 K vibrations. The sheet is cut from the 2H crystal, as r²SCAN+rVV10 relaxes that. Its edges are the free sheet's in HSE06, each moved as spin–orbit coupling moves r²SCAN's. The code is our DFT code, but for the crystal, the spin–orbit shifts and the glass's ε∞, which are VASP's.", "check_against_measurements": {"summary": "This method failed its check, against 20 barriers for holes by photoemission on MoS₂ and WS₂ of one or more layers. A change of insulator was 1.31 eV off (root mean square), where 0.5 was allowed and predicting no change gives 1.28. The values were 1.0 eV off, and the worst, one each of TiO₂ and ZnO, 2.5 eV. Three changes of channel on silica were 0.95 eV off, against 0.57. Six conduction edges by internal photoemission were from 0.4 eV too low to 1.4 eV too high. These figures are from before hydrogen was tethered to the anions in the melt. The channel's gap, which the barrier for electrons subtracts, is unchecked, as are the density, the permittivity and the bonds.", "properties": {}}, "known_limit": "Where our DFT code holds a lanthanide's 4f shell in the core, it uses pslibrary's PAW files with an added f projector. That projector was set by agreement with VASP, so a repeat in VASP isn't wholly independent.", "caveats": ["The barriers rest on the dipoles of the film's faces, which the potential and the assumed amount of hydrogen set, and the standard errors leave that out. The potential feels no long-range field, and nothing keeps a film unpolarised. So a stack's barriers are for the film's middle, between faces whose own can differ by 2 eV. An insulator that is grown on a sheet may meet it quite differently, and its screening of the sheet's gap isn't included.", "A stack has a gap if r²SCAN gives it over 0.3 eV at its one k-point. The others are averaged in, and the mean is unsound if they are the majority.", "The learned potential treated Tb as Y. DFT has Tb with its 4f shell in the core, so the edges leave out any 4f levels.", "By our own rule, a cell is partly crystallised if its cations' strongest Bragg peak is over half a perfect crystal's. Glassy ones have 0.15 to 0.4 of it, and some lie between.", "The hybrid's gaps of these glasses can miss those of real films by about 2 eV either way. Silica's is 9.9 eV against a measured 8.9 (Afanas'ev and Stesmans, 2000).", "The quick quench leaves defects in some films, such as molecules of water, or silicon with under four anions."], "this_stack": {"electron_barrier_ev": 1.279, "hole_barrier_ev": 2.948, "r2scan_gap_at_one_k_point_ev": 2.292}, "mean_of_all_stacks": {"electron_barrier_ev": 1.515, "hole_barrier_ev": 2.712, "percent_with_a_gap": 100.0}, "partly_crystallised": false, "strongest_bragg_peak_of_the_cations": 0.232, "closest_pair_across_without_hydrogen": {"atoms": "Se–O", "angstrom": 3.1}, "hydrogens_on_no_anion": 0, "oxygens_with_two_or_more_hydrogens": 1, "quench_ps": 14.1, "structure_from_learned_potential": {"lattice_angstrom": [[11.424, 0.0, 0.0], [-5.712, 9.894, 0.0], [0.0, 0.0, 24.361]], "sites_fractional": [["W", 0.1438, 0.6548, 0.0615], ["Se", 0.8107, 0.3207, 0.9928], ["Se", 0.8102, 0.322, 0.128], ["W", 0.3103, 0.9877, 0.0614], ["Se", 0.9786, 0.6563, 0.9925], ["Se", 0.9768, 0.6546, 0.1294], ["W", 0.1441, 0.1547, 0.0616], ["Se", 0.8108, 0.8223, 0.9934], ["Se", 0.8118, 0.822, 0.1304], ["W", 0.3087, 0.4867, 0.0624], ["Se", 0.9767, 0.1536, 0.9938], ["Se", 0.9778, 0.1559, 0.13], ["W", 0.4762, 0.8223, 0.063], ["Se", 0.144, 0.488, 0.9931], ["Se", 0.1426, 0.4878, 0.1301], ["W", 0.4777, 0.3221, 0.0612], ["Se", 0.1445, 0.9887, 0.9931], ["Se", 0.1441, 0.9882, 0.1297], ["W", 0.646, 0.6558, 0.0621], ["Se", 0.3101, 0.3216, 0.9934], ["Se", 0.3113, 0.3211, 0.1299], ["W", 0.8107, 0.9878, 0.0623], ["Se", 0.476, 0.6546, 0.9965], ["Se", 0.4776, 0.6543, 0.1304], ["W", 0.6427, 0.1542, 0.0614], ["Se", 0.3109, 0.821, 0.9933], ["Se", 0.309, 0.8213, 0.1305], ["W", 0.8115, 0.4895, 0.0604], ["Se", 0.477, 0.1548, 0.993], ["Se", 0.477, 0.1554, 0.1296], ["W", 0.9777, 0.8218, 0.0613], ["Se", 0.644, 0.4896, 0.9928], ["Se", 0.6456, 0.4884, 0.129], ["W", 0.9778, 0.3217, 0.0611], ["Se", 0.6432, 0.9869, 0.9947], ["Se", 0.6442, 0.9892, 0.1305], ["Hf", 0.8277, 0.8153, 0.7458], ["O", 0.5598, 0.6088, 0.5284], ["O", 0.0297, 0.047, 0.8753], ["Hf", 0.7669, 0.292, 0.7394], ["Hf", 0.1022, 0.9702, 0.8229], ["O", 0.033, 0.8303, 0.3579], ["Hf", 0.971, 0.6091, 0.766], ["Hf", 0.2495, 0.9124, 0.7038], ["O", 0.6729, 0.6342, 0.3566], ["O", 0.1789, 0.0545, 0.5814], ["Hf", 0.9579, 0.4194, 0.3292], ["O", 0.7224, 0.5175, 0.5846], ["Hf", 0.0834, 0.4349, 0.8296], ["O", 0.8095, 0.8771, 0.595], ["O", 0.2312, 0.1272, 0.3736], ["O", 0.8493, 0.7245, 0.6769], ["Hf", 0.034, 0.5393, 0.4895], ["O", 0.7287, 0.895, 0.7005], ["O", 0.1355, 0.7116, 0.5337], ["O", 0.0727, 0.0203, 0.4696], ["O", 0.9446, 0.0904, 0.3529], ["O", 0.7131, 0.5484, 0.4539], ["O", 0.1917, 0.899, 0.8655], ["O", 0.556, 0.0302, 0.4483], ["O", 0.3231, 0.1006, 0.4773], ["O", 0.7407, 0.9601, 0.8747], ["O", 0.2393, 0.1454, 0.7779], ["O", 0.2898, 0.28, 0.6877], ["O", 0.4957, 0.6752, 0.6375], ["O", 0.5321, 0.4397, 0.6861], ["O", 0.3241, 0.7425, 0.37], ["O", 0.9631, 0.4191, 0.7634], ["O", 0.2196, 0.5695, 0.6222], ["O", 0.3953, 0.3833, 0.4855], ["O", 0.491, 0.2559, 0.569], ["Hf", 0.8953, 0.9693, 0.5148], ["Tb", 0.7472, 0.0548, 0.3977], ["O", 0.3794, 0.1163, 0.6711], ["O", 0.6537, 0.6986, 0.7759], ["Tb", 0.2717, 0.7815, 0.8294], ["O", 0.4039, 0.5784, 0.3065], ["O", 0.4356, 0.4208, 0.7964], ["O", 0.694, 0.8692, 0.4999], ["O", 0.1344, 0.3658, 0.6873], ["Tb", 0.5512, 0.1035, 0.6347], ["O", 0.7829, 0.2565, 0.3668], ["O", 0.5684, 0.2928, 0.4671], ["Hf", 0.4383, 0.2872, 0.7473], ["Hf", 0.711, 0.3629, 0.4062], ["O", 0.4813, 0.961, 0.8724], ["O", 0.9961, 0.0615, 0.6611], ["Tb", 0.6196, 0.6993, 0.4388], ["O", 0.4081, 0.7351, 0.5347], ["O", 0.9779, 0.8474, 0.5442], ["O", 0.8475, 0.8482, 0.4243], ["O", 0.3558, 0.4049, 0.3799], ["O", 0.5397, 0.3344, 0.3658], ["Hf", 0.0181, 0.4305, 0.6473], ["Hf", 0.1462, 0.7383, 0.3838], ["O", 0.5874, 0.8489, 0.3964], ["Hf", 0.4261, 0.8204, 0.4404], ["O", 0.0734, 0.2684, 0.7913], ["Hf", 0.8537, 0.6816, 0.396], ["Hf", 0.3376, 0.5112, 0.5187], ["Hf", 0.5087, 0.4865, 0.3212], ["O", 0.1636, 0.7334, 0.7443], ["O", 0.999, 0.6838, 0.4457], ["O", 0.7684, 0.4787, 0.7513], ["Hf", 0.0441, 0.0032, 0.389], ["O", 0.7627, 0.1589, 0.8001], ["Hf", 0.2751, 0.759, 0.5925], ["O", 0.4935, 0.8333, 0.7828], ["O", 0.9076, 0.1227, 0.5683], ["O", 0.3297, 0.3975, 0.5889], ["O", 0.9427, 0.012, 0.7745], ["Hf", 0.4626, 0.604, 0.803], ["O", 0.3577, 0.9718, 0.7733], ["Hf", 0.9158, 0.119, 0.8432], ["Hf", 0.6079, 0.785, 0.574], ["O", 0.2831, 0.5732, 0.839], ["Hf", 0.0004, 0.8848, 0.6297], ["Hf", 0.4936, 0.1106, 0.5063], ["O", 0.6666, 0.164, 0.5517], ["O", 0.0548, 0.5983, 0.8379], ["O", 0.9784, 0.2949, 0.8834], ["O", 0.8774, 0.1239, 0.4665], ["O", 0.8648, 0.2362, 0.672], ["O", 0.2643, 0.8579, 0.4458], ["O", 0.3896, 0.6136, 0.7289], ["O", 0.0935, 0.9433, 0.7088], ["Hf", 0.106, 0.1761, 0.7288], ["Hf", 0.5962, 0.4485, 0.5242], ["O", 0.1455, 0.8225, 0.6284], ["Hf", 0.5541, 0.0373, 0.7938], ["O", 0.0946, 0.5458, 0.4062], ["O", 0.6789, 0.3066, 0.6674], ["O", 0.8468, 0.3784, 0.4697], ["Hf", 0.3288, 0.2169, 0.6128], ["Hf", 0.1697, 0.9231, 0.5143], ["O", 0.5698, 0.2257, 0.7747], ["O", 0.9508, 0.7746, 0.7947], ["O", 0.5738, 0.7071, 0.8761], ["Hf", 0.7288, 0.5044, 0.6662], ["O", 0.3823, 0.8587, 0.6626], ["O", 0.6093, 0.0458, 0.7117], ["Hf", 0.3794, 0.2601, 0.4209], ["O", 0.6201, 0.9469, 0.6141], ["O", 0.3923, 0.6169, 0.4416], ["O", 0.0941, 0.6261, 0.3071], ["O", 0.8467, 0.5152, 0.3599], ["O", 0.9431, 0.5389, 0.6752], ["Hf", 0.5247, 0.8212, 0.7009], ["O", 0.8963, 0.371, 0.2559], ["O", 0.9608, 0.4115, 0.5672], ["O", 0.1534, 0.458, 0.4981], ["Hf", 0.8184, 0.0493, 0.6453], ["Hf", 0.3332, 0.4834, 0.665], ["O", 0.3631, 0.9581, 0.5557], ["Hf", 0.2751, 0.53, 0.3667], ["Hf", 0.8506, 0.237, 0.5249], ["O", 0.1009, 0.3733, 0.3379], ["O", 0.5283, 0.4269, 0.2483], ["H", 0.0053, 0.1863, 0.3429], ["H", 0.5649, 0.3708, 0.2378], ["H", 0.1026, 0.6541, 0.2695], ["H", 0.8711, 0.3468, 0.2182], ["H", 0.531, 0.6945, 0.9118], ["H", 0.6505, 0.8064, 0.8737], ["H", 0.6661, 0.9745, 0.8834], ["H", 0.4546, 0.0081, 0.8978]]}, "structure_after_r2scan": {"lattice_angstrom": [[11.424, 0.0, 0.0], [-5.712, 9.894, 0.0], [0.0, 0.0, 24.361]], "sites_fractional": [["W", 0.1135, 0.6235, 0.0617], ["Se", 0.7801, 0.2891, 0.9922], ["Se", 0.7795, 0.2907, 0.1289], ["W", 0.279, 0.9562, 0.0614], ["Se", 0.9481, 0.6246, 0.9923], ["Se", 0.9459, 0.6227, 0.1298], ["W", 0.1136, 0.1232, 0.0617], ["Se", 0.7811, 0.7915, 0.993], ["Se", 0.7807, 0.7897, 0.1306], ["W", 0.2785, 0.4551, 0.0623], ["Se", 0.9463, 0.1227, 0.9935], ["Se", 0.9475, 0.1242, 0.1305], ["W", 0.4459, 0.7903, 0.0629], ["Se", 0.1138, 0.4571, 0.9933], ["Se", 0.1128, 0.4566, 0.1306], ["W", 0.4467, 0.2909, 0.0609], ["Se", 0.1133, 0.957, 0.9926], ["Se", 0.1133, 0.9566, 0.1303], ["W", 0.6146, 0.6239, 0.0617], ["Se", 0.2787, 0.2898, 0.9926], ["Se", 0.2807, 0.2895, 0.1305], ["W", 0.7804, 0.9566, 0.0624], ["Se", 0.4448, 0.6227, 0.9952], ["Se", 0.4469, 0.6224, 0.1307], ["W", 0.613, 0.123, 0.0614], ["Se", 0.2803, 0.7897, 0.993], ["Se", 0.2787, 0.7902, 0.1307], ["W", 0.7804, 0.4572, 0.0603], ["Se", 0.4461, 0.1229, 0.9928], ["Se", 0.4464, 0.1241, 0.1296], ["W", 0.9472, 0.7905, 0.0615], ["Se", 0.6133, 0.4579, 0.992], ["Se", 0.6148, 0.4569, 0.1289], ["W", 0.947, 0.2903, 0.0613], ["Se", 0.613, 0.9553, 0.9943], ["Se", 0.6135, 0.9575, 0.1309], ["Hf", 0.8356, 0.8253, 0.7462], ["O", 0.5685, 0.6174, 0.5288], ["O", 0.0381, 0.0561, 0.8742], ["Hf", 0.7768, 0.302, 0.7394], ["Hf", 0.111, 0.9799, 0.8222], ["O", 0.0421, 0.8396, 0.3584], ["Hf", 0.9806, 0.6197, 0.7667], ["Hf", 0.2592, 0.9213, 0.7036], ["O", 0.681, 0.639, 0.3567], ["O", 0.1896, 0.0641, 0.5815], ["Hf", 0.9673, 0.4288, 0.3287], ["O", 0.7318, 0.5271, 0.5846], ["Hf", 0.0904, 0.4429, 0.8296], ["O", 0.8185, 0.8851, 0.5945], ["O", 0.2409, 0.1375, 0.3743], ["O", 0.8574, 0.7337, 0.6774], ["Hf", 0.043, 0.5482, 0.4895], ["O", 0.7381, 0.9039, 0.6998], ["O", 0.1463, 0.7201, 0.5336], ["O", 0.082, 0.0276, 0.4693], ["O", 0.956, 0.1002, 0.3521], ["O", 0.7237, 0.5582, 0.4547], ["O", 0.2005, 0.9099, 0.8646], ["O", 0.5645, 0.0395, 0.4477], ["O", 0.3337, 0.11, 0.4773], ["O", 0.7464, 0.9701, 0.875], ["O", 0.2475, 0.1567, 0.7775], ["O", 0.2994, 0.2902, 0.6877], ["O", 0.5055, 0.6843, 0.6375], ["O", 0.5422, 0.4467, 0.6863], ["O", 0.3328, 0.7521, 0.3702], ["O", 0.9747, 0.4303, 0.7618], ["O", 0.2298, 0.579, 0.6224], ["O", 0.4042, 0.3932, 0.4857], ["O", 0.4999, 0.265, 0.569], ["Hf", 0.9035, 0.9766, 0.5139], ["Tb", 0.7572, 0.0613, 0.3961], ["O", 0.3877, 0.1253, 0.671], ["O", 0.6619, 0.7112, 0.7769], ["Tb", 0.2812, 0.7905, 0.8295], ["O", 0.4147, 0.589, 0.3074], ["O", 0.447, 0.4305, 0.7968], ["O", 0.7024, 0.8766, 0.4994], ["O", 0.1435, 0.3741, 0.6871], ["Tb", 0.5614, 0.113, 0.6342], ["O", 0.7929, 0.2661, 0.3669], ["O", 0.5791, 0.3028, 0.4675], ["Hf", 0.4462, 0.2954, 0.7473], ["Hf", 0.7208, 0.372, 0.4059], ["O", 0.4879, 0.9716, 0.8721], ["O", 0.0065, 0.0704, 0.6605], ["Tb", 0.6249, 0.7037, 0.4382], ["O", 0.4181, 0.7448, 0.5351], ["O", 0.9883, 0.8565, 0.5443], ["O", 0.8561, 0.8591, 0.4236], ["O", 0.3671, 0.4163, 0.3809], ["O", 0.5483, 0.3421, 0.3665], ["Hf", 0.0277, 0.4403, 0.6476], ["Hf", 0.1549, 0.7477, 0.384], ["O", 0.5935, 0.8552, 0.3962], ["Hf", 0.4345, 0.8296, 0.4405], ["O", 0.0809, 0.278, 0.7911], ["Hf", 0.8621, 0.6906, 0.3961], ["Hf", 0.3459, 0.5199, 0.5197], ["Hf", 0.5145, 0.4919, 0.321], ["O", 0.173, 0.7427, 0.7441], ["O", 0.0069, 0.6914, 0.4457], ["O", 0.7794, 0.4891, 0.7511], ["Hf", 0.0541, 0.0124, 0.3886], ["O", 0.7717, 0.1692, 0.7995], ["Hf", 0.2855, 0.7688, 0.5925], ["O", 0.4992, 0.8424, 0.7824], ["O", 0.9172, 0.1304, 0.5676], ["O", 0.3418, 0.4078, 0.5894], ["O", 0.9502, 0.0226, 0.7735], ["Hf", 0.4701, 0.6115, 0.804], ["O", 0.3664, 0.9835, 0.7728], ["Hf", 0.9233, 0.1276, 0.8437], ["Hf", 0.6171, 0.7946, 0.5739], ["O", 0.2903, 0.58, 0.8385], ["Hf", 0.0094, 0.8931, 0.63], ["Hf", 0.5045, 0.1203, 0.5062], ["O", 0.678, 0.1736, 0.551], ["O", 0.062, 0.6067, 0.838], ["O", 0.9843, 0.3029, 0.883], ["O", 0.8868, 0.1318, 0.466], ["O", 0.8744, 0.2443, 0.6713], ["O", 0.2722, 0.8669, 0.4462], ["O", 0.4003, 0.6217, 0.7293], ["O", 0.1019, 0.9503, 0.7095], ["Hf", 0.1144, 0.187, 0.7288], ["Hf", 0.6055, 0.4579, 0.5246], ["O", 0.156, 0.833, 0.6275], ["Hf", 0.5627, 0.0475, 0.7939], ["O", 0.1058, 0.556, 0.4068], ["O", 0.6903, 0.3169, 0.6671], ["O", 0.8564, 0.3868, 0.4695], ["Hf", 0.3383, 0.2264, 0.6131], ["Hf", 0.1802, 0.9326, 0.5146], ["O", 0.5793, 0.2355, 0.7741], ["O", 0.9588, 0.784, 0.7944], ["O", 0.5755, 0.7185, 0.8777], ["Hf", 0.7395, 0.5142, 0.6664], ["O", 0.3926, 0.868, 0.6626], ["O", 0.6185, 0.0535, 0.7118], ["Hf", 0.3899, 0.27, 0.4216], ["O", 0.6308, 0.9568, 0.6138], ["O", 0.3987, 0.626, 0.4425], ["O", 0.103, 0.6353, 0.3072], ["O", 0.8579, 0.525, 0.3604], ["O", 0.9521, 0.5488, 0.6741], ["Hf", 0.5348, 0.8306, 0.7012], ["O", 0.9071, 0.3774, 0.2558], ["O", 0.9712, 0.4193, 0.5676], ["O", 0.1617, 0.4647, 0.498], ["Hf", 0.829, 0.0583, 0.6447], ["Hf", 0.3424, 0.493, 0.6655], ["O", 0.375, 0.9675, 0.5558], ["Hf", 0.2849, 0.54, 0.367], ["Hf", 0.8618, 0.246, 0.5245], ["O", 0.1111, 0.3839, 0.3379], ["O", 0.5211, 0.4159, 0.2505], ["H", 0.0164, 0.1956, 0.3414], ["H", 0.5295, 0.3405, 0.2387], ["H", 0.1132, 0.664, 0.2696], ["H", 0.873, 0.3525, 0.2191], ["H", 0.5275, 0.707, 0.9119], ["H", 0.6537, 0.8173, 0.8756], ["H", 0.6736, 0.9865, 0.885], ["H", 0.4583, 0.0175, 0.8971]]}, "definitions": "The barrier for holes is the channel's valence edge less the insulator's, and that for electrons is the insulator's conduction edge less the channel's. By our own rule, the glass's valence edge passes over one filled level for every 20 anions, which in oxides usually puts it 0.2 to 0.7 eV under the highest, and with nitrogen can put it further. Its conduction edge passes over up to as many empty levels that are spread over fewer than ten atoms.", "run_times": ["r²SCAN and HSE06 on the channel in our DFT code, 2 runs (3 to 12 atoms): 24 to 45 s each on 16 vCPUs (AMD EPYC, Intel Xeon).", "melt, quench and vibrations of the glass with PET-MAD, 6 runs (106 atoms): 984 to 2,112 s each on 4 vCPUs (AMD EPYC, Intel Xeon).", "r²SCAN relaxation of the glass in our DFT code, 6 runs (106 atoms): 110 to 734 s each on 16 vCPUs (AMD EPYC).", "levels of the glass in our DFT code, once with HSE06 and twice with dielectric-dependent PBE0, 6 runs (106 atoms): 487 to 1,004 s each on 16 vCPUs (AMD EPYC, Intel Xeon).", "melt and quench of the film with PET-MAD, 16 runs (130 atoms): 1,144 to 5,688 s each on 4 vCPUs (AMD EPYC, Intel Xeon).", "relaxation of the sheet on the film with PET-MAD and D3, 16 runs (166 atoms): 250 to 602 s each on 4 vCPUs (AMD EPYC, Intel Xeon).", "r²SCAN+rVV10 relaxation of the stack in our DFT code, 16 runs (166 atoms): 117 to 175 s each on 16 vCPUs (AMD EPYC, Intel Xeon)."]}